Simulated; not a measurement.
{"step": "MoO2F* → MoO2* + F*", "covered_by": "O*, 12 in the cell, or 10.7 a nm²", "face": "Mo(110)", "about": "Part of a network of reactions for the thermal atomic layer deposition of Mo on itself. The slab was cut from the crystal at rev-vdW-DF2's lattice (a = 3.149 Å), and is 6.7 Å thick, with its lowest 50% of atoms held. In rev-vdW-DF2's tests of this slab with Cl, CO and an adatom, a finer k-mesh than the energies' moved an energy of adsorption by up to 0.03 eV (1.5%), a wider cell (where the site was the same) by 0.02 eV (0.8%), and more held layers by 0.02 eV (0.9%), where the percentages are of those energies' mean size. ", "method": "Plane-wave PAW DFT in our DFT code. rev-vdW-DF2 made the structures and vibrations, from starts that learned potentials proposed, and r²SCAN+rVV10, optB88-vdW and RPBE are single points on those structures. optB88-vdW is close kin to rev-vdW-DF2, so their agreement shows little. RPBE has no dispersion, so it binds large fragments too weakly, to the slab and to each other. A star marks what is adsorbed. Energies are electronic, with no zero-point energy unless they say so. PET-MAD ran with D3 dispersion. The slab is Mo64, with its lowest 32 atoms held, in a cell of 1.12 nm² by 22.5 Å, with a dipole correction. Its k-mesh is 2×2 shifted for structures and 3×3 for energies, which are extrapolated from a Gaussian smearing of 0.2 eV. Each energy had a search for lower electronic states. rev-vdW-DF2's also tested for a magnet, and the other methods have spin only where it found one. In a bond or a structure the slab's atoms are marked (s) and the layer's (l), and z is from the slab's highest atom under the layer alone. Atoms count as bonded within 1.22 times the sum of their covalent radii plus 0.1 Å, and hollows of different stacking aren't told apart. Wavenumbers are with the slab held still, so by the reduced mass the stretch of a bond to one of its atoms is too low, by up to about half where that atom is much the lighter. The layer is held still too, so the stretch of a heavy atom's bond to one of its light atoms can be several times too low. The layer's copies are spectators, and whatever the equation names is added to them. Every structure has that same count, which stay whole on the slab but are arranged anew, and its energy is taken against the layer alone, as its own search arranged it, which needn't be the lowest way. What is added can squeeze the spectators into the rest of a small cell, which can cost more than on a wide face at this coverage. Only a metal atom that is added, bare or in a complex, may bond to spectators, and not if one of its ligands is their like. Any other bond to one counts as another species, and so as another step. Whether such a layer would form, or last at a process's temperature, isn't tested here. Each reactant and product is at its lowest found, in a cell of its own with the whole layer.", "the_layer_alone_in_rev-vdW-DF2": {"copies_by_their_bonds": {"O to 3 Mo": 11, "O to 4 Mo": 1}}, "search": "The learned potential PET-MAD began 18 scans and 40 guesses with the bonds half made, tried tops in 64 further arrangements of the spectators, and refined the lowest. DFT tried 2 of its lowest paths, and a lower one may exist. Moves between sites, of the spectators too, are taken to be faster than the step.", "known_errors": ["Against 15 barriers of small molecules on Ru, Rh, Ir and NiAl, derived from measurements (three are those of functionals that match molecular beams, one of them RPBE), the mean absolute error was 0.41 eV (46% of the mean size) in rev-vdW-DF2, 0.50 (55%) in r²SCAN+rVV10, 0.35 (39%) in optB88-vdW and 0.16 (18%) in RPBE. On average rev-vdW-DF2 put the 7 from the gas 0.56 eV (77%) too low, the 5 splittings on the surface 0.29 eV (31%) too low and the 3 recombinations 0.28 eV (22%) too high. In rev-vdW-DF2, 29 differences between them of over 0.2 eV (0.87 on average) were 58% off, and 86% had the right sign. So rev-vdW-DF2 missed our pass mark (0.2 eV and 25%, with differences under 50% off and 85% right in sign). RPBE met it. Trends between faces are barely tested. No measured case had a halogen, a precursor or a large ligand, or was on Mo or a silicide.", "In all 26 whole reactions that were checked against tabulated enthalpies (of metal halides, carbonyls and RuO₄), all four methods put the way from the gaseous precursor to the film too far uphill, by a mean 1.6 to 1.9 eV a molecule (47% to 57% of the mean size). Their spread doesn't show this error, and how it's shared among the steps is unknown.", "That check is of clean faces. Among spectators only two values were checked, water's binding among O on Ru and CO's barrier to burning among O on Rh (with 0.44 of a layer, against the measured 0.5), and the mean absolute error was 0.18 eV (20% of the mean size) in rev-vdW-DF2, 0.33 (37%) in r²SCAN+rVV10, 0.18 (21%) in optB88-vdW and 0.27 (30%) in RPBE. These are too few for a pass.", "A lower arrangement may exist. A fragment that is no step's reactant has seldom had such a start.", "Of 161 random states and tops on covered faces, a search twice as long from another seed found one lower by over 0.1 eV for 29 (18%), by 1.12 eV at most, and only a higher one for 25. It found one for 1 of the 2 that had none.", "In 14 random cases with no spin in the narrower cells, VASP's r²SCAN+rVV10 gave the saddles' heights over their two ends within 0.008 eV of this program's on average (1.0% of their mean size), and 0.04 eV at worst."], "outcome": "The top is a saddle that was converged on DFT's forces, with a negative curvature along its mode. DFT relaxations from its two sides gave the structures before and after it. Those could stop at 0.05 eV/Å, so either may be a shelf and no true minimum.", "top_above_the_reactants_eV": {"covered": {"rev-vdW-DF2": 2.2, "r²SCAN+rVV10": 2.25, "optB88-vdW": 2.11, "RPBE": 2.58, "range": "0.47 eV, 21% of their mean size (0.14 eV without RPBE)"}, "clean": {"rev-vdW-DF2": 0.65, "r²SCAN+rVV10": 0.64, "optB88-vdW": 0.62, "RPBE": 0.79}}, "top_above_the_products_eV": {"covered": {"rev-vdW-DF2": 1.1, "r²SCAN+rVV10": 1.13, "optB88-vdW": 1.02, "RPBE": 1.55, "range": "0.53 eV, 44% of their mean size (0.11 eV without RPBE)"}, "clean": {"rev-vdW-DF2": 0.57, "r²SCAN+rVV10": 0.64, "optB88-vdW": 0.56, "RPBE": 0.49}}, "reaction_energy_eV": {"covered": {"rev-vdW-DF2": 1.1, "r²SCAN+rVV10": 1.12, "optB88-vdW": 1.09, "RPBE": 1.03, "range": "0.09 eV, 8% of their mean size (0.03 eV without RPBE)", "signs": "agree"}, "clean": {"rev-vdW-DF2": 0.08, "r²SCAN+rVV10": 0.0, "optB88-vdW": 0.06, "RPBE": 0.3}}, "rise_of_the_top_from_the_clean_face_eV": {"rev-vdW-DF2": 2.84, "r²SCAN+rVV10": 2.93, "optB88-vdW": 2.84, "RPBE": 3.18, "range": "0.34 eV, 12% of their mean size (0.09 eV without RPBE)", "signs": "agree"}, "rates": {"about": "By transition-state theory, at kT/h over the highest in free energy of the top and the two sides, with no tunnelling, diffusion or count of equivalent paths. Where two fragments meet, a constant is per site, and is to be multiplied by both coverages. The adsorbate's atoms vibrate harmonically on a rigid slab, with imaginary modes and those under 50 cm⁻¹ raised to that, which understates the entropy of what is loosely bound. They leave out the layer's own vibrations and the entropy of its arrangements.", "°C": [200, 300, 400], "forward": {"rev-vdW-DF2_zero_point_change_to_the_top_eV": -0.01, "rev-vdW-DF2_prefactor_over_the_top_at_300_°C_per_s": "1.8e+12", "log10_rate_constant_per_s": {"rev-vdW-DF2": [-11.1, -7.1, -4.2], "r²SCAN+rVV10": [-11.6, -7.4, -4.5], "optB88-vdW": [-10.2, -6.3, -3.5], "RPBE": [-15.1, -10.3, -7.0], "range": [4.9, 4.0, 3.5], "range_without_RPBE": [1.4, 1.1, 1.0]}}, "backward": {"rev-vdW-DF2_zero_point_change_to_the_top_eV": 0.0, "rev-vdW-DF2_prefactor_over_the_top_at_300_°C_per_s": "8.5e+11", "log10_rate_constant_per_s": {"rev-vdW-DF2": [0.2, 2.3, 3.7], "r²SCAN+rVV10": [0.0, 2.1, 3.5], "optB88-vdW": [1.1, 3.0, 4.3], "RPBE": [-4.5, -1.7, 0.3], "range": [5.6, 4.7, 4.0], "range_without_RPBE": [1.1, 0.9, 0.8]}}}, "in_rev-vdW-DF2": {"apart": {"MoO2F*": "Mo to 4 Mo; O to 3 Mo; O to 2 Mo", "MoO2*": "Mo to 4 Mo; O to 3 Mo", "F*": "F to 3 Mo"}, "along_the_path": {"before": {"eV_against_the_top_on_the_structures_mesh": -1.13, "parting_Mo1–F2_Å": 1.87, "bonded": "Mo to 4 Mo; O to 3 Mo; O to 1 Mo"}, "top": {"eV_against_the_top_on_the_structures_mesh": 0.0, "parting_Mo1–F2_Å": 3.67, "bonded": "Mo to 4 Mo; F to 2 Mo; O to 3 Mo; O to 1 Mo"}, "after": {"eV_against_the_top_on_the_structures_mesh": -0.24, "parting_Mo1–F2_Å": 4.67, "bonded": "Mo to 4 Mo; F to 3 Mo; O to 3 Mo; O to 1 Mo"}}, "at_the_top": {"bonds_to_the_slab_Å": {"Mo1–Mo(s)": [2.47, 2.49, 2.91, 3.07], "F2–Mo(s)": [2.06, 2.52], "O3–Mo(s)": [2.08, 2.15, 2.22], "O4–Mo(s)": [2.12]}, "own_bonds_Å": {"Mo1–O3": 2.08, "Mo1–O4": 1.78}, "bader_charge_e": -1.56, "bader_charges_e": {"Mo1": 1.08, "F2": -0.69, "O3": -1.08, "O4": -0.88}, "work_function_eV": {"the_layer_alone": 5.94, "with_it": 5.78}, "wavenumbers_cm-1": "82i 92 142 180 192 241 333 373 416 430 502 762", "to_the_nearest_spectators_Å": ["F2–O(l) 2.51", "O4–O(l) 2.61", "F2–O(l) 2.77"], "structure_Å": "Mo1 0.00 0.00 1.88; F2 -3.64 0.38 1.58; O3 -0.75 -1.84 1.27; O4 1.37 1.02 2.37; Mo(s) -2.13 -1.04 -0.07; Mo(s) -0.66 1.49 0.02; Mo(s) 0.66 -1.17 -0.21; Mo(s) 2.02 1.50 0.41; Mo(s) -4.79 -1.10 -0.10; Mo(s) -3.34 1.50 -0.13; Mo(s) -0.94 -3.61 -0.06; O(l) -3.48 -2.07 1.06; O(l) 3.56 0.44 1.08; O(l) -4.80 2.78 0.84"}}, "doubts": ["Some of these results are doubtful; see the notes after them."], "notes_on_the_results": {"doubts": ["In rev-vdW-DF2 1 of 5 starts of MoO2* on the clean face didn't stay as they were. The lowest of those became MoO* + O*, 0.16 eV above the given state, which may be short-lived.", "The top, with the layer, moves an atom of the slab by about 0.81 Å, so it doesn't simply lie on the face as that was cut."]}, "run_times": ["a search for a fragment's layers with the learned potential PET-MAD (89 atoms): 1,288 s on 16 vCPUs (AMD EPYC).", "anneals by molecular dynamics, and relaxations with a learned potential, and not DFT (76 atoms): 125 s on one shared H100.", "relaxations with a learned potential, and not DFT (76 atoms): 2 s on one shared H100.", "rev-vdW-DF2 relaxation of a slab in our DFT code, 5 runs (76 atoms): 40 to 76 s each on 16 vCPUs (AMD EPYC).", "rev-vdW-DF2 single point on a slab in our DFT code, with a search for lower electronic states, 3 runs (76 to 80 atoms): 17 to 286 s each on 16 vCPUs (AMD EPYC).", "a search for a fragment's poses with the learned potential PET-MAD (68 atoms): 347 s on 16 vCPUs (AMD EPYC).", "a search for a step's saddles with the learned potential PET-MAD, 2 runs (68 to 80 atoms): 940 to 1,508 s each on 16 vCPUs (AMD EPYC, Intel Xeon).", "a search for a fragment's poses among spectators with the learned potential PET-MAD (80 atoms): 508 s on 16 vCPUs (Intel Xeon).", "rev-vdW-DF2 search for a saddle and its ends in our DFT code, with the learned potential PET-MAD choosing the steps (80 atoms): 3,136 s on 16 vCPUs (Intel Xeon).", "r²SCAN+rVV10 single point on a slab in our DFT code, with a search for lower electronic states, 2 runs (76 to 80 atoms): 117 to 241 s each on 16 vCPUs (AMD EPYC, Intel Xeon).", "optB88-vdW single point on a slab in our DFT code, with a search for lower electronic states, 2 runs (76 to 80 atoms): 35 to 73 s each on 16 vCPUs (AMD EPYC, Intel Xeon).", "RPBE single point on a slab in our DFT code, with a search for lower electronic states, 2 runs (76 to 80 atoms): 31 to 49 s each on 16 vCPUs (AMD EPYC).", "rev-vdW-DF2 force constants of an adsorbate by finite differences in our DFT code (80 atoms): 276 s on 16 vCPUs (AMD EPYC)."]}